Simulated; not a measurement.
{"formula": "RbTlF2", "space_group": "Pmc2_1", "property": "electric field gradients and quadrupole couplings", "method": {"name": "r²SCAN", "program": "dft", "known_error": "In our tests on 74 crystals, 83 quadrupole couplings of various elements lay typically 10% from the measured ones, and within 25% four times in five, though small ones can be far off."}, "notes": ["The gradients are for atoms at rest. Vzz is the tensor's principal value of largest size. A coupling is the size of eQVzz/h, for the isotope's tabulated quadrupole moment Q (Stone, IAEA, INDC(NDS)-0833, 2021). A site's number counts its element's sites in the structure's order.", "Spin–orbit coupling is left out, which can move the gradients at and beside Tl. In our tests it moved some heavy elements' by next to nothing, and Bi's in Bi₂Se₃ by over half.", "We haven't compared a gradient at Tl with measurement, so the known error doesn't cover it.", "The remaining notes are on the crystal's structure and ground state.", "Without spin–orbit coupling, the gap in r²SCAN of a halide of Tl or Pb is typically about 10% too narrow.", "With spin–orbit coupling a gap in r²SCAN is usually too narrow, so it needn't be nearer the real one than the gap without."], "structure": {"cell": {"a": 3.913, "b": 3.917, "c": 11.524}, "sites": [["Rb", "2a", 0, 0.0027, 0], ["Tl", "2b", 0.5, 0.4978, 0.2458], ["F", "2a", 0, 0.0274, 0.7578], ["F", "2b", 0.5, 0.4971, 0.4557]], "relaxed_in": "r²SCAN", "starting_structure": "a calculated one from the Alexandria database"}, "values": {"sites": {"Rb": {"Vzz_1e21_V_per_m2": -0.77, "asymmetry": 0.11, "Vzz_axis": "at 20° to its shortest bond (to F)", "isotope": "87Rb", "quadrupole_coupling_size_MHz": 2.5, "highest_NQR_line_MHz": 1.25}, "Tl": {"Vzz_1e21_V_per_m2": -11.2, "asymmetry": 0.04}, "F1": {"Vzz_1e21_V_per_m2": -1.98, "asymmetry": 0.06}, "F2": {"Vzz_1e21_V_per_m2": 3.19, "asymmetry": 0.0}}}, "ground_state": {"method": "r²SCAN", "program": "dft", "energy_above_hull_meV_per_atom": 17, "magnetic_order": "none"}, "notes_on_the_results": {"notes": ["Among the atoms of Rb, Vzz lies along 2 different directions."]}, "run_times": {"this_property": ["r²SCAN single point with electric field gradients (8 atoms, 200 k-points): 17 s on 4 vCPUs (Intel Xeon)."]}}